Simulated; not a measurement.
{"formula": "EuNi2P4", "space_group": "Fddd", "property": "surface energy and work function", "of": {"face": "(1 1 1)", "termination": "Eu, with 2 P at 0.26 Å beneath it as cut"}, "method": {"name": "r²SCAN on a slab", "program": "dft", "known_error": "In our r²SCAN tests on four faces of Fe and Ni, work functions were 0.25 to 1.0 eV too low, and Fe's mean surface energy matched measurement; other magnets' are untested."}, "notes": ["The slab was started in the crystal's magnetic order, and no other was tried at the face.", "The surface stress is rough: in our test on one face of a metal, it went from 0.8 to 1.9 N/m with the mesh and the thickness.", "The moments are sizes, for each element's outermost atoms, however deep those lie. Each is within a sphere whose radius is about 0.4 of its atom's shortest bond, so a change in that bond at the face changes the value by that alone.", "The slab is bare and stoichiometric. A learned potential (PET-OMat) chose its cut and starting positions, from which r²SCAN relaxed it. A reconstruction may have been missed, and no other thickness was tried.", "The remaining notes are on the crystal's structure and ground state.", "r²SCAN puts Eu's filled 4f levels too high, which narrows the gap of a compound of divalent Eu or closes it, and its volume can be 5% too small.", "r²SCAN can choose the wrong magnetic order in a metal."], "caution": "The crystal's structure or ground state is in some doubt; see the notes after the results.", "values": {"surface_energy_J_per_m2": 0.95, "work_function_eV": 3.53, "tensile_surface_stress_averaged_over_directions_N_per_m": 0.3, "outer_atoms_move_out_from_slab_middle_A": {"Eu": -0.28}, "moment_within_spheres_of_topmost_atoms_μB": {"Eu": 6.8}, "their_moment_within_spheres_in_the_crystal_μB": {"Eu": 6.74}}, "structure": {"origin_choice": 2, "cell": {"a": 5.163, "b": 9.336, "c": 18.961}, "sites": [["Eu", "8a", 0.125, 0.125, 0.125], ["Ni", "16g", 0.125, 0.125, 0.5042], ["P", "32h", 0.064, 0.317, 0.569]], "relaxed_in": "r²SCAN", "starting_structure": "a calculated one from the Open Quantum Materials Database", "slab": {"atoms": 56, "thickness_A": 17.6, "surface_cell": {"a": 5.33, "b": 9.83, "gamma": 97.3}}}, "ground_state": {"method": "r²SCAN", "program": "dft", "energy_above_hull_meV_per_atom": 0, "magnetic_order": "antiferromagnetic", "kind_of_order_is_decided_in_this_method": false}, "notes_on_the_results": {"notes": ["The cut breaks 19.2 Eu–P (3.08 to 3.57 Å), 7.7 Eu–Ni (3.45 Å), 3.8 Ni–P (2.19 Å), 3.8 P–P (2.23 Å) and 1.9 Ni–Ni (2.67 Å) bonds per nm², for the two new faces together.", "The remaining notes are on the crystal's structure and ground state.", "The magnetic order is undecided, since the lowest states are too close to rank with confidence."]}, "run_times": {"this_property": ["The learned potential PET-OMat, first guess at the structure, which DFT may not use (28 atoms): 9 s on 4 vCPUs (AMD EPYC).", "The learned potential PET-OMat, screening and relaxations of candidate slabs, 5 runs: from 68 s (at most 96 atoms, 1 face) to 2.7 min (at most 96 atoms, 8 faces) on 16 vCPUs, summing to 9.9 min.", "r²SCAN relaxation in a fixed cell, 4 runs (spin-polarised, cell with vacuum, 5 steps): from 4.5 min to 7.7 min (both of those: 56 atoms, 28 k-points) on 16 vCPUs (AMD EPYC), summing to 22 min.", "r²SCAN single point, 7 runs (spin-polarised): from 3.2 min (28 atoms, 462 k-points) to 7.2 min (56 atoms, 66 k-points, cell with vacuum) on 16 vCPUs (AMD EPYC), summing to 38 min.", "Together these used 19 vCPU-hours.", "These runs were for 4 cuts of its faces together."]}}